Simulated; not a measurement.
{"film": "amorphous In–Ga–Zn oxide (In:Ga:Zn = 1:4:1)", "defect": "none", "method": "Plane-wave PAW DFT in VASP 6.6.1, with the potentials In_d, Ga_d_GW, Zn, O and H, at 450 eV, in a periodic amorphous cell of about 72 metal atoms, made self-consistent at the one k-point (¼, ¼, ¼). Each run begins with a rough one in PBEsol, which in a charged cell gives a BRMIX warning, as it starts from neutral atoms. Every run is a single point at a structure that r²SCAN relaxed in our DFT code, in a cell that a learned potential had quenched. The O K edge is the absorption of X-rays by one O's 1s electron, in the dipole approximation, as the mean of three polarisations. The cell is made self-consistent, without spin, with a whole 1s electron or half of one taken from that O and from the cell, in the meta-GGA r²SCAN or LAK. With that density held, the empty levels are found at four special k-points. A line's energy is its level, plus the cost in total energy of the whole hole in the same functional, plus one constant for each method, which puts crystalline ZnO's highest peak at 537.6 eV, the median of seven published spectra, which span 1.1 eV. Lines are Gaussians, 1 eV wide at half height, and there are no vibrations or excitations of a second electron. Everything is for 528 to 548 eV. The edge is where the cross-section first reaches 0.25 Mb, the mean energy is weighted by it, and a peak is a maximum that stands out by 3% of the highest. An initial-state shift is the depth of r²SCAN's 1s level with no hole, less the mean in the perfect cell. The O were drawn at random. In, Ga and Zn count as bonded to O within 2.65, 2.35 and 2.5 Å, and to H within 2.45, 2.2 and 2.25, and H to O within 1.3.", "film's_making": "The film is modelled by 8 cubic, periodic and stoichiometric cells of 174 atoms, with no surface and no hydrogen of their own. A learned potential cooled each from a melt, at 10 K/ps from 1,900 to 700 K, at no pressure. r²SCAN relaxed the cells to zero pressure, though a cube keeps a shear stress of about 1 GPa, and aged them: it put a vacancy (neutral, and +2) or a proton at each O, or a hydride beside each metal atom, relaxed, undid that and relaxed again, and kept any form that was over 0.04 eV lower with no O–O or metal–metal bond. A wider search can still find lower ones. A sputtered or ALD film isn't made so, and its structure may differ.", "known_errors": "At three sites in r²SCAN with a whole hole, a 3×3×3 mesh in place of the four k-points changed the cross-section by 1% on average, and moved the edge and peaks by at most 0.1 eV, though a faint peak can come or go. No larger cell was tried, and no second code has repeated a spectrum.", "lab_check": "Six measured peaks of crystalline β-Ga₂O₃, In₂O₃ and Mg(OH)₂ were compared with our nearest ones. On the scale that we had fixed beforehand, from the highest peaks of ZnO and MgO, r²SCAN's with a whole hole were 1.0 eV off on average, or 30% of the peaks' spacing, which misses our bar of 15%. That matched different peaks of MgO, so after seeing the spectra we set the scale here on ZnO alone. On it the miss is 0.5 eV (15%) with a whole hole in either functional, which is no fresh test. Half a hole does as well on the oxides, but gives no separate first peak in the hydroxide. The heights weren't checked, and we found no measured spectrum of a film like these or of a defect.", "summary_of": "O K edges", "density_g/cm³": 5.53, "cells": 8, "the edge of an O drawn at random, in eV": {"values": 64, "mean": {"r²SCAN, whole hole": 532.48, "r²SCAN, half a hole": 532.52, "LAK, whole hole": 532.43}, "standard_deviation": {"r²SCAN, whole hole": 0.4, "r²SCAN, half a hole": 0.47, "LAK, whole hole": 0.41}, "least": {"r²SCAN, whole hole": 531.39, "r²SCAN, half a hole": 531.29, "LAK, whole hole": 531.34}, "most": {"r²SCAN, whole hole": 533.22, "r²SCAN, half a hole": 533.57, "LAK, whole hole": 533.23}, "mean_by_the_atom's_neighbours,_or_for_a_hydroxyl's_H_by_its_O's": {"Ga2Zn (12 values)": {"r²SCAN, whole hole": 532.56, "r²SCAN, half a hole": 532.68, "LAK, whole hole": 532.51}, "Ga3 (14 values)": {"r²SCAN, whole hole": 532.71, "r²SCAN, half a hole": 532.86, "LAK, whole hole": 532.67}, "Ga3Zn (3 values)": {"r²SCAN, whole hole": 532.79, "r²SCAN, half a hole": 532.82, "LAK, whole hole": 532.73}, "InGa2 (15 values)": {"r²SCAN, whole hole": 532.32, "r²SCAN, half a hole": 532.29, "LAK, whole hole": 532.29}, "InGa2Zn (3 values)": {"r²SCAN, whole hole": 532.76, "r²SCAN, half a hole": 532.76, "LAK, whole hole": 532.72}, "InGaZn (4 values)": {"r²SCAN, whole hole": 531.96, "r²SCAN, half a hole": 531.91, "LAK, whole hole": 531.89}}}, "the mean energy of an O drawn at random, in eV": {"values": 64, "mean": {"r²SCAN, whole hole": 538.72, "r²SCAN, half a hole": 539.12, "LAK, whole hole": 538.69}, "standard_deviation": {"r²SCAN, whole hole": 0.23, "r²SCAN, half a hole": 0.27, "LAK, whole hole": 0.25}, "least": {"r²SCAN, whole hole": 538.18, "r²SCAN, half a hole": 538.6, "LAK, whole hole": 538.1}, "most": {"r²SCAN, whole hole": 539.39, "r²SCAN, half a hole": 539.91, "LAK, whole hole": 539.42}, "mean_by_the_atom's_neighbours,_or_for_a_hydroxyl's_H_by_its_O's": {"Ga2Zn (12 values)": {"r²SCAN, whole hole": 538.72, "r²SCAN, half a hole": 539.17, "LAK, whole hole": 538.69}, "Ga3 (14 values)": {"r²SCAN, whole hole": 538.88, "r²SCAN, half a hole": 539.35, "LAK, whole hole": 538.86}, "Ga3Zn (3 values)": {"r²SCAN, whole hole": 538.74, "r²SCAN, half a hole": 539.2, "LAK, whole hole": 538.74}, "InGa2 (15 values)": {"r²SCAN, whole hole": 538.66, "r²SCAN, half a hole": 539.04, "LAK, whole hole": 538.64}, "InGa2Zn (3 values)": {"r²SCAN, whole hole": 538.59, "r²SCAN, half a hole": 538.98, "LAK, whole hole": 538.57}, "InGaZn (4 values)": {"r²SCAN, whole hole": 538.63, "r²SCAN, half a hole": 539.0, "LAK, whole hole": 538.58}}}, "film's_spectrum,_as_the_mean_of_64_O": {"cross-section_in_Mb_at_every_0.5_eV_from_528_eV": {"r²SCAN, whole hole": "0.00 0.00 0.00 0.00 0.00 0.00 0.02 0.06 0.14 0.28 0.49 0.73 0.91 1.00 1.02 0.97 0.88 0.80 0.78 0.79 0.80 0.77 0.73 0.69 0.65 0.60 0.55 0.51 0.47 0.43 0.40 0.37 0.35 0.34 0.33 0.33 0.33 0.33 0.33 0.33 0.34", "r²SCAN, half a hole": "0.00 0.00 0.00 0.00 0.00 0.01 0.04 0.08 0.16 0.27 0.42 0.59 0.74 0.87 0.98 1.02 0.98 0.93 0.91 0.94 0.96 0.95 0.92 0.89 0.85 0.80 0.75 0.69 0.63 0.58 0.52 0.48 0.45 0.42 0.41 0.40 0.39 0.39 0.38 0.38 0.39", "LAK, whole hole": "0.00 0.00 0.00 0.00 0.00 0.01 0.03 0.07 0.15 0.30 0.50 0.73 0.89 0.98 1.00 0.95 0.86 0.78 0.74 0.75 0.76 0.73 0.69 0.66 0.62 0.57 0.53 0.50 0.46 0.43 0.40 0.37 0.35 0.34 0.33 0.33 0.32 0.32 0.32 0.33 0.33"}, "peaks_in_eV_(and_Mb)": {"r²SCAN, whole hole": "534.8 (1.02)", "r²SCAN, half a hole": "535.4 (1.02), 538.0 (0.96)", "LAK, whole hole": "534.9 (1.00)"}, "edge_eV": {"r²SCAN, whole hole": 532.41, "r²SCAN, half a hole": 532.44, "LAK, whole hole": 532.36}, "mean_energy_eV": {"r²SCAN, whole hole": 538.72, "r²SCAN, half a hole": 539.13, "LAK, whole hole": 538.69}}}